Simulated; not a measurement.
{"formula": "Li2ZnCl4", "space_group": "Fd-3m", "property": "lattice thermal conductivity", "of": {"temperature_K": 300}, "method": {"name": "the phonons' Boltzmann equation with three-phonon, four-phonon and isotope scattering, and wave-like tunnelling between branches, on forces from r²SCAN", "program": "The DFT code, phono3py 4.13 and FourPhonon 1.3, with our own scripts for the force constants", "known_error": "In our tests near 300 K, some in PBEsol, crystals that were too anharmonic for this method or had imaginary modes came out at 0.3 to 4 times the measured value."}, "notes": ["Wavevectors q are in the reciprocal axes of the conventional cell.", "The remaining notes are on the crystal's structure and ground state.", "The gap of a halide in r²SCAN is typically 25 to 35% too narrow, by our tests."], "caution": "Some of these results are doubtful; see the notes after them.", "structure": {"origin_choice": 2, "cell": {"a": 10.318}, "sites": [["Li", "16c", 0, 0, 0], ["Zn", "8b", 0.375, 0.375, 0.375], ["Cl", "32e", 0.247, 0.247, 0.247]], "relaxed_in": "r²SCAN", "starting_structure": "a measured one from the Crystallography Open Database"}, "values": {"conductivity_W_per_m_K": null}, "ground_state": {"method": "r²SCAN", "program": "dft", "energy_above_hull_meV_per_atom": 0, "magnetic_order": "none"}, "notes_on_the_results": {"notes": ["The conductivity isn't settled, since at 300 K the calculated widths of its phonons are on average 9.8% of their frequencies, and we trust this perturbation theory only up to 8%. The fitted force constants give no imaginary phonon.", "The solution itself came to 2.11 W/(m K), as a mean over directions. That and the figures below may be far off, and count as no values. In our tests, crystals that were too anharmonic mostly came out at 0.4 to 0.9 times their measured conductivities, but CuI at 4 times. The force constants were fitted to the forces in 44 randomly displaced supercells, with Born charges found by perturbation theory with r²SCAN.", "The heat capacity is 1.96 MJ/(m³ K). In displacements as large as classical thermal motion's, the cubic forces are 27% of the harmonic ones. The strongest bonds set that figure, which says little of a loosely held atom. Over all the modes, most of which carry little heat, the phonons' widths are on average 9.8% of their frequencies. Four-phonon collisions make 11% of the scattering of those that carry the heat.", "Half of the heat is carried by phonons below 46 cm⁻¹, and nine tenths below 107, in a spectrum that reaches 367. Half is carried by free paths of over 20 nm, in modes that hold 0.77% of the heat capacity. Half is carried by phonons that are faster than 2.6 km/s, and half by those that live longer than 6.7 ps. These medians follow whichever modes still carry the heat, so more scattering can raise them.", "By frequency, in steps of 20 cm⁻¹ from zero, the shares of the heat are 6, 35, 26, 17, 5, 4 and 3%, with 4% above 140. By branch, counted from the lowest at each wavevector, the first 6 carry 22, 35, 25, 2, 2 and 2%, and the other 36 together 13%.", "These are the 8 modes with the largest shares of the heat on this mesh of 729 wavevectors, each with its number of equivalent wavevectors, its frequency, speed and lifetime, and their joint share: branch 3 at q = (1/9, 1/9, 1/9), ×8, 31 cm⁻¹, 4.9 km/s, 22 ps, 9.2%; branch 2 at q = (2/9, 0, 0), ×6, 21 cm⁻¹, 2.9 km/s, 47 ps, 4.7%; branch 1 at q = (2/9, 0, 0), ×6, 21 cm⁻¹, 2.9 km/s, 47 ps, 4.7%; branch 2 at q = (2/9, 2/9, 0), ×12, 30 cm⁻¹, 2.9 km/s, 26 ps, 4.3%; branch 2 at q = (1/3, 1/9, 1/9), ×24, 33 cm⁻¹, 2.6 km/s, 15 ps, 3.8%; branch 3 at q = (1/3, 1/9, 1/9), ×24, 54 cm⁻¹, 4.3 km/s, 5.1 ps, 3.5%; branch 1 at q = (1/9, 1/9, 1/9), ×8, 15 cm⁻¹, 2.4 km/s, 29 ps, 2.8%; branch 2 at q = (1/9, 1/9, 1/9), ×8, 15 cm⁻¹, 2.4 km/s, 29 ps, 2.8%. The modes nearest Γ also stand for the longer waves that the mesh misses, so their shares, and those of the lowest frequencies, depend on the mesh.", "It would be 11% higher without four-phonon scattering, 1% higher with one isotope of each element, and the same by relaxation times, which treat every collision as resisting the flow. Tunnelling between modes gives 18% of it, or 0.38 W/(m K), which is left out of the shares of the heat above. Our own correction for the longest sound waves, which phono3py's mesh samples poorly, gives 11% of the conductivity. In grains of 100 nm, whose walls scatter every phonon, it is 1.66 W/(m K), or 79% as much. That includes 0.38 W/(m K) of tunnelling, which was calculated again with the walls' scattering added to the modes' widths. Of the heat in those grains, tunnelling aside, half is carried below 54 cm⁻¹ and nine tenths below 119, and the lowest three branches carry 75%. Tunnelling isn't calculated again for the mean values without four-phonon scattering and with one isotope of each element, but is held at 0.38 W/(m K).", "By the fitted force constants, the lowest optical mode at Γ is 81 cm⁻¹, with 56% of its kinetic energy on Zn and 44% on Cl; and the lowest mode of the waves that double the cell, at L, is 59 cm⁻¹, moving the atoms mostly across the wavevector, with 49% of its kinetic energy on Cl and 47% on Zn. A mode can be low because its atoms are heavy, so these shares needn't show which atom is held most loosely.", "At 300 K its phonons are strongly damped. Heat then also shifts their frequencies, which is left out, and can change the value by a third or more.", "A separate calculation of its harmonic spectrum, by frozen waves, found no imaginary mode at its own wavevectors."]}, "run_times": {"this_property": ["Drawing of randomly displaced supercells: 1 s on 4 vCPUs (AMD EPYC).", "r²SCAN single point, 34 runs: from 9 s to 21 s (both of those: 56 atoms, 2 k-points) on 4 vCPUs (AMD EPYC), summing to 8.7 min.", "r²SCAN single point, 14 runs: from 9 s (42 atoms, 9 k-points) to 15 s (70 atoms, 2×2×2 k-mesh) on 16 vCPUs (AMD EPYC), summing to 2.4 min.", "r²SCAN DFPT permittivity and Born charges with their ground state (14 atoms, 4×4×4 k-mesh, further k-points of its own for the field's response): 9 s on 16 vCPUs (AMD EPYC).", "phono3py and FourPhonon, phonon Boltzmann transport with three-phonon scattering and randomly sampled four-phonon processes, after a fit of force constants to given forces (14 atoms, 729 three-phonon q-points): 98 s on 16 vCPUs (Intel Xeon).", "Together these used 1.7 vCPU-hours."]}}